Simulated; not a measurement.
{"formula": "Tl2CrO4", "space_group": "Pnma", "property": "elastic stiffness", "method": {"name": "r²SCAN, from the stresses under strains of about 1% with the atoms relaxed, at 0 K", "program": "dft", "known_error": "In our tests of r²SCAN on semiconductors and insulators without moments, the bulk modulus was typically 6% from the measured one (167 crystals), and the shear modulus 4%, mostly too high (57)."}, "notes": ["The constants are the independent ones, in Voigt's notation, with x along a and y in the plane of a and b.", "The first three moduli are a polycrystal's, as Hill's means of Reuss's and Voigt's bounds, and they give the sound speeds and the Debye temperature. The hydrostatic bulk modulus is a single crystal's, in the limit of zero pressure. The minimum conductivity is Cahill's estimate of what vibrations alone would carry in the same solid fully disordered, at high temperature, and isn't the crystal's.", "An elastically stable crystal can still have unstable vibrations.", "The values leave out spin–orbit coupling.", "The remaining notes are on the crystal's structure and ground state.", "In a chromate or an alkali metal's vanadate, the gap in r²SCAN can be too wide, as four were by 15 to 23% in our tests."], "structure": {"cell": {"a": 7.933, "b": 5.864, "c": 10.812}, "sites": [["Tl", "4c", 0.0071, 0.25, 0.211], ["Tl", "4c", 0.3226, 0.25, 0.9244], ["Cr", "4c", 0.2846, 0.25, 0.5757], ["O", "4c", 0.2289, 0.25, 0.4283], ["O", "4c", 0.491, 0.25, 0.5861], ["O", "8d", 0.2086, 0.018, 0.6407]], "relaxed_in": "r²SCAN", "starting_structure": "a measured one from the Crystallography Open Database"}, "values": {"bulk_modulus_GPa": 26.2, "shear_modulus_GPa": 8.4, "young_modulus_GPa": 22.9, "poisson_ratio": 0.35, "elastically_stable": true, "elastic_constants_GPa": {"C11": 45.0, "C12": 18.0, "C13": 15.1, "C22": 45.7, "C23": 25.6, "C33": 32.6, "C44": 3.9, "C55": 11.6, "C66": 9.9}, "density_g_per_cm3": 6.93, "hydrostatic_bulk_modulus_GPa": 25.7, "bulk_modulus_bounds_GPa": [25.7, 26.7], "shear_modulus_bounds_GPa": [7.5, 9.4], "universal_anisotropy_index": 1.3, "bulk_over_shear_modulus": 3.11, "young_moduli_along_x_y_z_GPa": [36.5, 24.6, 17.6], "linear_compressibilities_along_x_y_z_per_TPa": [13.3, 5.2, 20.4], "longitudinal_sound_speed_km_per_s": 2.33, "transverse_sound_speed_km_per_s": 1.1, "mean_sound_speed_km_per_s": 1.24, "debye_temperature_K": 141, "minimum_lattice_thermal_conductivity_W_per_m_K": 0.37}, "measured": ["Measured: density 6.94 g/cm³.", "Measured: density 6.91 g/cm³."], "ground_state": {"method": "r²SCAN", "program": "dft", "energy_above_hull_meV_per_atom": 0, "magnetic_order": "none"}, "run_times": {"this_property": ["r²SCAN relaxation in a fixed cell for the elastic constants, 7 runs (28 atoms, 54 k-points): from 18 s (1 step) to 59 s (6 steps) on 16 vCPUs, summing to 4.7 min."]}}